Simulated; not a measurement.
{"formula": "IrS2", "space_group": "Pnma", "property": "Seebeck coefficient against doping and temperature", "of": {"carriers": "electrons"}, "method": {"name": "Boltzmann equation at a constant relaxation time, on HSE06's bands with spin–orbit coupling, as our own script fitted them to its levels and r²SCAN's", "program": "The DFT code and BoltzTraP2 26.3.1", "known_error": "In our tests on 16 doped crystals with gaps under 1 eV in r²SCAN, it missed 66 measured coefficients by 20 μV/K in the median, and nine in ten by under 70. Our checks add no k-points between the lines that a note describes, so a value can occasionally be off by several times what they show, above all where many bands cross near an edge, as in a supercell."}, "notes": ["Each mass is that of one parabolic band with as many electrons and the same conductivity or Seebeck coefficient. Those are of the electrons alone, and count the undoped crystal's own among them.", "The values without an axis are for grains of all orientations side by side.", "While one sign of carrier conducts, the coefficient depends on how the relaxation time changes with energy, and not on its length. The second set of values has scattering in proportion to the density of states, which in doped crystals missed measurements by more, nearly always falling short, and sometimes had the wrong sign.", "Doping only moves the Fermi level in the static crystal's bands, which is crude at 10²¹ per cm³. Phonon drag and polarons are left out, and whether the crystal can be so doped or so heated isn't calculated."], "caution": "Some of these results are doubtful; see the notes after them.", "structure": {"cell": {"a": 19.949, "b": 3.58, "c": 5.655}, "sites": [["Ir", "4c", 0.0773, 0.25, 0.0733], ["Ir", "4c", 0.3038, 0.25, 0.0588], ["S", "4c", 0.1237, 0.25, 0.4531], ["S", "4c", 0.2633, 0.25, 0.6792], ["S", "4c", 0.3591, 0.25, 0.4366], ["S", "4c", 0.4914, 0.25, 0.723]], "relaxed_in": "r²SCAN", "starting_structure": "a measured one from the Crystallography Open Database"}, "values": {"net_doping_per_cm3": [1e+18, 1e+19, 1e+20, 1e+21], "seebeck_coefficient_microvolt_per_K": {"300 K": [-542, -345, -157, -75], "600 K": [-656, -459, -269, -131], "900 K": [-436, -530, -341, -170]}, "seebeck_coefficient_with_scattering_by_density_of_states_microvolt_per_K": {"300 K": [-501, -304, -113, 14], "600 K": [-580, -382, -187, -30], "900 K": [-474, -442, -249, -78]}, "seebeck_coefficient_by_axis_microvolt_per_K": {"a": {"300 K": [-527, -329, -136, -45], "600 K": [-618, -420, -228, -92], "900 K": [-430, -488, -298, -133]}, "b": {"300 K": [-541, -344, -156, -74], "600 K": [-655, -457, -267, -136], "900 K": [-287, -531, -346, -180]}, "c": {"300 K": [-570, -374, -193, -91], "600 K": [-699, -501, -309, -149], "900 K": [-606, -561, -367, -182]}}, "conductivity_over_relaxation_time_1e18_per_ohm_m_s": {"300 K": [0.019, 0.19, 1.8, 10], "600 K": [0.014, 0.13, 1.3, 9.2], "900 K": [0.015, 0.1, 0.97, 8.0]}, "conductivity_over_relaxation_time_by_axis_1e18_per_ohm_m_s": {"a": {"300 K": [0.025, 0.24, 2.1, 7.3], "600 K": [0.014, 0.14, 1.2, 6.5], "900 K": [0.012, 0.084, 0.79, 5.4]}, "b": {"300 K": [0.02, 0.2, 1.8, 9.3], "600 K": [0.014, 0.14, 1.3, 9.0], "900 K": [0.017, 0.1, 0.98, 8.2]}, "c": {"300 K": [0.014, 0.14, 1.4, 13], "600 K": [0.013, 0.13, 1.3, 12], "900 K": [0.015, 0.12, 1.1, 10]}}, "undoped_seebeck_coefficient_microvolt_per_K": {"600 K": 76, "900 K": 104}, "undoped_seebeck_coefficient_with_scattering_by_density_of_states_microvolt_per_K": {"600 K": -380, "900 K": -96}, "undoped_seebeck_coefficient_by_axis_microvolt_per_K": {"a": {"600 K": null, "900 K": null}, "b": {"600 K": 333, "900 K": 319}, "c": {"600 K": -331, "900 K": -235}}, "undoped_conductivity_over_relaxation_time_1e18_per_ohm_m_s": {"600 K": 0.00019, "900 K": 0.011}, "undoped_conductivity_over_relaxation_time_by_axis_1e18_per_ohm_m_s": {"a": {"600 K": null, "900 K": null}, "b": {"600 K": 0.00025, "900 K": 0.016}, "c": {"600 K": 0.00014, "900 K": 0.0088}}, "undoped_carriers_of_each_sign_per_cm3": {"600 K": 6700000000000000.0, "900 K": 4.9e+17}, "fermi_level_above_the_conduction_band_bottom_eV": {"300 K": [-0.1, -0.04, 0.03, 0.16], "600 K": [-0.27, -0.15, -0.03, 0.13], "900 K": [-0.46, -0.3, -0.12, 0.09]}, "conductivity_mass_in_electron_masses": {"300 K": [1.4, 1.5, 1.6, 2.8], "600 K": [2.1, 2.1, 2.2, 3.1], "900 K": [2.8, 2.8, 2.9, 3.5]}, "seebeck_mass_in_electron_masses": {"300 K": [1.5, 1.5, 1.4, 2.6], "600 K": [1.8, 1.8, 1.8, 2.5], "900 K": [2.1, 2.1, 2.2, 2.5]}, "highest_power_factor_over_relaxation_time_1e10_W_per_m_K2_s": {"300 K": 5.6, "600 K": 16, "900 K": 23}, "doping_at_that_power_factor_per_cm3": {"300 K": 1e+21, "600 K": 1e+21, "900 K": 1e+21}, "seebeck_coefficient_at_that_power_factor_microvolt_per_K": {"300 K": -75, "600 K": -131, "900 K": -170}, "with_a_coefficient_of_at_least_100_microvolt_per_K": {"highest_power_factor_over_relaxation_time_1e10_W_per_m_K2_s": {"300 K": 4.4}, "doping_at_that_power_factor_per_cm3": {"300 K": 9e+19}, "seebeck_coefficient_at_that_power_factor_microvolt_per_K": {"300 K": -166}}, "gap_of_these_bands_eV": 1.11}, "ground_state": {"method": "r²SCAN", "program": "dft", "energy_above_hull_meV_per_atom": 0, "magnetic_order": "none"}, "notes_on_the_results": {"notes": ["The bands are r²SCAN's, corrected by a fit to HSE06's own levels at 36 k-points. Near the edges the fit misses a point that is left out of it by about 5 meV, on average.", "The bands have a gap of 1.11 eV.", "The sums count the calculated bands' states within 1.2 eV of the band edges, with BoltzTraP2's limit on the Fermi function's argument (fd._FD_XMAX) set to 60. For the second set, our script finds the mean squared velocity at each energy in bins of 0.005 meV, on up to eight randomly shifted k-meshes.", "BoltzTraP2 interpolated the bands from 1,161 k-points that symmetry leaves distinct, and misses further points near the edges by about 1 meV. The crystal's lattice planes lie up to 19.9 Å apart, so each k-point near a band edge was put on a line of 16 across the zone, at right angles to those planes. As a check, the sums were repeated with lines of half as many, and with a Fourier series that is smoother from one line to the next, each time with other random shifts. That changes the given tables of Seebeck coefficients and conductivities by 5% or less, with a coefficient's size taken as at least 86 μV/K and at most 500. Any that it changes by over 5%, or doesn't give, is null, as is an axis's coefficient wherever its conductivity is. So is any mass or power factor that rests on one, or itself changes by over 10%, or whose best doping isn't settled.", "The undoped crystal's own electrons and holes change the coefficient by 10 μV/K or more up to 10¹⁸ per cm³ at 900 K, and the second set's often at heavier doping and lower temperature too. Those values hang on the gap, and on giving electrons and holes the same relaxation time.", "The undoped values hang on the gap, and the coefficient above all on the assumption that electrons and holes have the same relaxation time. At 600 and 900 K the two sets disagree even in its sign, so the bands alone don't settle it. At 600 K they hold only for a perfect crystal, since a real one's defects can outnumber so few carriers. At 300 K so few carriers cross the gap that they aren't given.", "The highest power factor is sought among the dopings of 10¹⁷ to 10²¹ per cm³ that give the coefficient the carriers' own sign, and leave the Fermi level within 0.5 eV of the gap. At 300, 600 and 900 K it is still rising at one of those limits. At 300 K its coefficient is under 100 μV/K in size, so the carriers' own conduction of heat would leave a poor thermoelectric.", "The remaining notes are on the crystal's structure and ground state.", "Only estimates put some other structures of this formula higher, so one may still be lower. They rest partly on stored DFT results in the DFT code's r²SCAN, and partly on a structure that a learned potential relaxed, and DFT didn't.", "At its size, the gap in r²SCAN is typically 20 to 40% too narrow, by our tests, and can be under half the real one."]}, "run_times": {"this_property": ["r²SCAN+SOC single point with band energies, 8 runs (24 atoms, 48 k-points): from 14 s (bands at 6 k-points) to 59 s (bands at 45 k-points) on 16 vCPUs (AMD EPYC), summing to 5.4 min.", "Gaussian-process model of a hybrid's correction to the bands, 3 runs: 1 to 2 s each on 4 vCPUs (AMD EPYC), summing to 5 s.", "HSE06+SOC single point with band energies, 5 runs (24 atoms, 15 k-points, bands at 6 k-points, light settings): 68 s to 1.7 min each on 32 vCPUs (AMD EPYC), summing to 6.9 min.", "r²SCAN+SOC single point with band energies, 16 runs (24 atoms, 48 k-points): from 52 s to 3.6 min (both of those: bands at 62 k-points) on 16 vCPUs (Intel Xeon), summing to 34 min.", "BoltzTraP2, band interpolation and Boltzmann transport, 3 runs (24 atoms, 15 bands): from 12 s (645 irreducible k-points) to 50 s (1,161 irreducible k-points) on 4 vCPUs (AMD EPYC), summing to 1.7 min.", "Together these used 14 vCPU-hours."]}}